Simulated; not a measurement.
{"step": "Ni(EtCp)* + H* → Ni* + EtCpH*", "abbreviations": {"EtCpH": "1-ethylcyclopentadiene, C7H10", "EtCp": "ethylcyclopentadienyl, C7H9"}, "face": "NiSi(010)", "about": "Part of a network of reactions for the thermal atomic layer deposition of NiSi on itself. The slab was cut from the crystal at rev-vdW-DF2's lattice (a = 5.156, b = 3.364, c = 5.600 Å), and is 6.7 Å thick, with its lowest 40% of atoms held and Ni and Si outermost. In rev-vdW-DF2 its surface energy is 16% above that of the lowest face that was tried, (111), at chemical potentials midway between those of the film's equilibria with its two neighbouring solids. In rev-vdW-DF2's tests of this slab with Cl, CO and an adatom, a finer k-mesh than the energies' moved an energy of adsorption by up to 0.01 eV (0.9%), a wider cell (where the site was the same) by 0.05 eV (3.9%), and more held layers by 0.03 eV (2.3%), where the percentages are of those energies' mean size. Large adsorbates in the wide cell also shift the top atoms sideways, by up to 0.5 Å, which those tests don't cover. ", "method": "Plane-wave PAW DFT in our DFT code. rev-vdW-DF2 made the structures and vibrations, from starts that learned potentials proposed, and r²SCAN+rVV10, optB88-vdW and RPBE are single points on those structures. optB88-vdW is close kin to rev-vdW-DF2, so their agreement shows little, and RPBE has no dispersion, so it binds large fragments too weakly. A star marks what is adsorbed. Each fragment is alone in its cell on a clean face, where a film that grows is crowded and rough. Energies are electronic, with no zero-point energy unless they say so. The slab is Ni40Si40, with its lowest 32 atoms held, in a cell of 1.16 nm² by 25 Å, with a dipole correction. Its k-mesh is 2×2 shifted for structures and 3×3 shifted for energies, which are extrapolated from a Gaussian smearing of 0.2 eV. Each energy had a search for lower electronic states. rev-vdW-DF2's also tested for a magnet, and the other methods have spin only where it found one. Wavenumbers are with the slab held still, so by the reduced mass the stretch of a bond to one of its atoms is too low, by up to about half where that atom is much the lighter. Reactants and products are each at their lowest found, and apart, from runs that aren't among those timed here. Atoms count as bonded within 1.22 times the sum of their covalent radii plus 0.1 Å, and hollows of different stacking aren't told apart.", "search": "The learned potential PET-MAD began 32 scans, and refined the lowest. DFT tried 1 of the lowest paths, and a lower one may exist. Moves between sites and conformers are taken to be faster than the step. One calculator jumped between all these structures, which is the likely cause of any warning on its trajectory's energy.", "known_errors": ["Against 15 barriers of small molecules on Ru, Rh, Ir and NiAl, derived from measurements (three are those of functionals that match molecular beams, one of them RPBE), the mean absolute error was 0.41 eV (46% of the mean size) in rev-vdW-DF2, 0.50 (55%) in r²SCAN+rVV10, 0.35 (39%) in optB88-vdW and 0.16 (18%) in RPBE. On average rev-vdW-DF2 put the 7 from the gas 0.56 eV (77%) too low, the 5 splittings on the surface 0.29 eV (31%) too low and the 3 recombinations 0.28 eV (22%) too high. In rev-vdW-DF2, 29 differences between them of over 0.2 eV (0.87 on average) were 58% off, and 86% had the right sign. So rev-vdW-DF2 missed our pass mark (0.2 eV and 25%, with differences under 50% off and 85% right in sign). RPBE met it. Trends between faces are barely tested. No measured case had a halogen, a precursor or a large ligand, or was on Mo or a silicide.", "In all 26 whole reactions that were checked against tabulated enthalpies (of metal halides, carbonyls and RuO₄), all four methods put the way from the gaseous precursor to the film too far uphill, by a mean 1.6 to 1.9 eV a molecule (47% to 57% of the mean size). Their spread doesn't show this error, and how it's shared among the steps is unknown.", "A random 162 steps were searched again on PET-MAD alone, about three times as hard and from another seed. In rev-vdW-DF2 its top was over 0.1 eV lower (about 14% of a typical barrier) in 24, and that much higher in 11. Only 10 of the lower ones were converged saddles that lead to the products, and those were at most 0.5 eV lower.", "As a test of the program alone, VASP made r²SCAN+rVV10 single points on the same structures for 1099 steps of smaller fragments without spin. Its barriers differed from our DFT code's by a mean 0.004 eV (0.6% of their mean size), and by at most 0.03."], "outcome": "On the lowest proposed path DFT couldn't converge this step's saddle, so the barrier is only an estimate, which may be too high or too low. The top is no stationary point: DFT relaxed it with its reacting coordinates held where PET-MAD's path was highest, and with springs on any other bond within the adsorbate that was about to part. Its distances from the slab were held too, as a first relaxation slid away from that point or was otherwise unsound. ", "reaction_energy_eV": {"rev-vdW-DF2": -0.32, "r²SCAN+rVV10": -0.29, "optB88-vdW": -0.36, "RPBE": -0.25, "range": "0.11 eV, 36% of their mean size (0.07 eV without RPBE)", "signs": "agree"}, "in_rev-vdW-DF2": {"apart": {"Ni(EtCp)*": "Ni to 3 Ni and 3 Si; C to 1 Ni (×2); C to 1 Si", "H*": "H to 1 Si", "Ni*": "Ni to 4 Ni and 3 Si", "EtCpH*": "C to 1 Ni (×2); C to 1 Si (×2)"}, "at_the_top": {"bonds_to_the_slab_Å": {"Ni1–Si(s)": [2.18, 2.19, 2.4], "Ni1–Ni(s)": [2.44, 2.52, 2.6, 2.75], "C16–Si(s)": [2.15]}, "own_bonds_Å": {"C2–C6": 1.52, "C6–C9": 1.48, "C9–C10": 1.5, "C10–C12": 1.5, "C12–C14": 1.35, "C9–C16": 1.4, "C14–C16": 1.47}, "bader_charge_e": -0.39, "bader_charges_e": {"Ni1": -0.33, "C2": 0.02, "C6": 0.03, "C9": -0.06, "C10": 0.01, "C12": -0.04, "C14": -0.04, "C16": -0.32}, "work_function_eV": {"clean": 5.01, "with_it": 3.81}, "d_band_centre_of_the_bonded_atoms_when_clean_eV": -2.02, "largest_move_of_a_slab_atom_Å": 1.02, "wavenumbers_cm-1": "53i 32 44 70 112 137 152 179 194 207 215 244 268 294 418 510 591 675 701 799 809 824 864 909 945 953 986 1015 1048 1085 1088 1148 1196 1203 1263 1297 1324 1332 1347 1365 1429 1439 1446 1533 2605 2875 2916 2929 2982 2989 3011 3093 3120 3140", "structure_Å": "Ni1 0.00 0.00 0.31; C2 0.96 -4.55 3.25; H3 0.10 -4.45 2.56; H4 1.38 -5.55 3.10; H5 0.57 -4.49 4.27; C6 2.01 -3.49 2.98; H7 2.89 -3.62 3.65; H8 2.46 -3.65 1.96; C9 1.54 -2.08 3.08; C10 0.17 -1.66 3.54; H11 -0.01 -2.13 4.53; C12 0.27 -0.17 3.66; H13 -0.57 0.47 3.92; C14 1.54 0.23 3.39; H15 1.91 1.25 3.37; C16 2.34 -0.93 2.99; H17 3.43 -0.94 2.97; H18 -0.65 -2.01 2.90; Si(s) -1.30 0.11 -1.70; Ni(s) 0.85 1.07 -1.80; Ni(s) 0.19 -1.58 -1.74; Si(s) 1.91 -0.89 0.89; Si(s) -0.33 2.15 0.03; Ni(s) -2.48 1.11 -0.09; Ni(s) -1.96 -1.41 -0.05"}}, "notes_on_the_results": {"doubts": ["The top moves an atom of the slab by 1.02 Å, so it doesn't simply lie on the face as that was cut."]}, "run_times": ["a search for a fragment's poses with the learned potential PET-MAD (97 atoms): 673 s on 16 vCPUs (Intel Xeon).", "a search for a step's saddles with the learned potential PET-MAD (98 atoms): 2,344 s on 16 vCPUs (Intel Xeon).", "rev-vdW-DF2 search for a saddle and its ends in our DFT code, with the learned potential PET-MAD choosing the steps (98 atoms): 1,622 s on 16 vCPUs (AMD EPYC).", "rev-vdW-DF2 relaxation of a slab in our DFT code (80 atoms): 40 s on 16 vCPUs (Intel Xeon).", "rev-vdW-DF2 single point on a slab in our DFT code, with a search for lower electronic states, 3 runs (80 to 98 atoms): 38 to 545 s each on 16 vCPUs (Intel Xeon).", "r²SCAN+rVV10 single point on a slab in our DFT code, with a search for lower electronic states, 2 runs (80 to 98 atoms): 205 to 477 s each on 16 vCPUs (AMD EPYC, Intel Xeon).", "optB88-vdW single point on a slab in our DFT code, with a search for lower electronic states, 2 runs (80 to 98 atoms): 35 to 45 s each on 16 vCPUs (AMD EPYC).", "RPBE single point on a slab in our DFT code, with a search for lower electronic states, 2 runs (80 to 98 atoms): 28 to 35 s each on 16 vCPUs (AMD EPYC).", "rev-vdW-DF2 relaxation of a held top in our DFT code, with the learned potential PET-MAD choosing the steps (98 atoms): 98 s on 16 vCPUs (AMD EPYC).", "rev-vdW-DF2 force constants of an adsorbate by finite differences in our DFT code, 3 runs (98 atoms): 589 to 874 s each on 16 vCPUs (AMD EPYC, Intel Xeon)."]}